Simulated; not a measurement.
{"formula": "Li6NIBr2", "space_group": "C2/m", "property": "effective masses", "method": {"name": "r²SCAN without spin–orbit coupling or phonons, as the bare bands' conductivity masses, averaged over each edge's carriers at 300 K", "program": "The DFT code and BoltzTraP2 26.3.1", "known_error": "We have no test on bands as narrow as its holes', whose masses depend strongly on the functional, and whose real carriers often hop as small polarons, while in our tests the electrons' masses of 12 semiconductors were 8% off HSE06's."}, "notes": ["A carrier's mass is the harmonic mean over directions.", "The distance to the next band is the least at one k-point, among the states within 0.1 eV of the edge.", "Spin–orbit coupling on its heavy atoms can change the masses markedly.", "Coordinates of k are in the reciprocal axes of the conventional cell.", "The remaining notes are on the crystal's structure and ground state.", "The gap in r²SCAN is typically 20 to 30% too narrow, by our tests."], "caution": "The crystal's structure or ground state is in some doubt; see the notes after the results.", "structure": {"cell": {"a": 8.535, "b": 8.345, "c": 6.765, "beta": 124.14}, "sites": [["Li", "4i", 0.1191, 0, 0.8292], ["Li", "8j", 0.1563, 0.1674, 0.2181], ["N", "2a", 0, 0, 0], ["I", "2b", 0, 0.5, 0], ["Br", "4h", 0, 0.2297, 0.5]], "relaxed_in": "r²SCAN", "starting_structure": "a calculated one, made by putting other elements into a structure from the Materials Project or the Crystallography Open Database and relaxing it with the learned potential PET-OMat"}, "values": {"electron_mass_mₑ": 0.39, "electron_masses_by_direction_mₑ": {"at 3° from the normal to the bc plane": 0.36, "along b": 0.41, "at 3° from c": 0.42}, "electron_density_of_states_mass_mₑ": 0.45, "effective_density_of_conduction_states_at_300_K_per_cm3": 7.6e+18, "conduction_bottom_at": "Γ", "distance_to_the_next_conduction_band_eV": 0.2, "hole_mass_mₑ": 4.3, "hole_masses_by_direction_mₑ": {"at 3° from a": 2.0, "along b": 7.7, "at 3° from the normal to the ab plane": 16}, "hole_density_of_states_mass_mₑ": 11, "effective_density_of_valence_states_at_300_K_per_cm3": 8.6e+20, "valence_top_at": "zone-boundary point k = (1, 0, −0.5)", "distance_to_the_next_valence_band_eV": 0.0}, "ground_state": {"method": "r²SCAN", "program": "dft", "energy_above_hull_meV_per_atom": 18, "magnetic_order": "none"}, "notes_on_the_results": {"notes": ["The remaining notes are on the crystal's structure and ground state.", "The competing phase LiI in space group P6_3mc has its ions in tetrahedra, and isn't the usual form, which is rock salt."]}, "run_times": {"this_property": ["r²SCAN single point with band energies (10 atoms, 45 k-points, bands at 88 k-points): 12 s on 4 vCPUs (AMD EPYC).", "r²SCAN single point with band energies, 4 runs (10 atoms, 45 k-points): from 7 s to 14 s (both of those: bands at 320 k-points) on 16 vCPUs, summing to 38 s.", "BoltzTraP2, band interpolation and Boltzmann transport (10 atoms, 5 bands, 599 irreducible k-points): 9 s on 4 vCPUs (AMD EPYC).", "Together these used 12 vCPU-minutes."]}}